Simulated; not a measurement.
{"formula": "CuGa2Se3Cl", "space_group": "Cm", "property": "relaxed structure and formation energy", "method": {"name": "r²SCAN+rVV10", "program": "dft"}, "notes": ["A learned potential took the relaxation's first steps, and DFT finished it. No distortion of lower symmetry was looked for, except any that an order of spins or orbitals brings, so the crystal may be unstable against one.", "The hull is built from a list of measured and predicted phases of these elements, in the same method. Most of those were relaxed by a learned potential and then loosely by DFT, which in a few left the potential's cell as it was.", "In our tests the cohesive energies of 22 transition metals missed by 0.4 eV per atom on average, and a compound carries its elements' errors in proportion.", "A label such as Ga1 counts that element's sites, in the structure's order.", "The formation energy is relative to fcc Cu, α-Ga, trigonal Se and Cl₂ molecules.", "Our list of phases has no other structure of this formula, so none was compared.", "r²SCAN binds monovalent Cu in halides too weakly against divalent Cu and the metal, by 0.3 to 0.5 eV for each Cu atom in our tests against measurement. So it makes the real CuCl, CuBr and CuI unstable, and halides with less Cu too stable.", "r²SCAN+rVV10 puts Cu's and Ag's filled d levels too high, so such a compound's gap is typically 0.6 to 1.1 eV too narrow, and can close."], "values": {"formation_energy_eV_per_atom": -0.733, "energy_above_hull_meV_per_atom": 31, "cohesive_energy_eV_per_atom": 3.54, "band_gap_eV": 0.9, "gap_is_direct": false, "least_direct_gap_eV": 0.92, "density_g_per_cm3": 4.79, "volume_Å3_per_atom": 23.55, "magnetic_order": "none", "dimensions_of_bonding": 3, "is_polar": true, "nearest_neighbours_Å": {"Ga–Cl": 2.22, "Cu–Se": 2.35, "Ga–Se": 2.39}, "neighbours": {"Cu": "3 Se (1 at 2.35 and 2 at 2.38 Å) and 1 Cl at 2.36 Å [CuSe₃Cl tetrahedron, angles 107 to 117°]", "Ga1": "1 Cl at 2.22 Å and 3 Se (1 at 2.39 and 2 at 2.44 Å) [GaClSe₃ tetrahedron, angles 104 to 113°]", "Ga2": "4 Se (2 at 2.40, 1 at 2.42 and 1 at 2.46 Å) [GaSe₄ tetrahedron]", "Se1": "2 Cu at 2.38 Å and 2 Ga at 2.39 and 2.42 Å", "Se2": "3 Ga (2 at 2.44 and 1 at 2.46 Å)", "Se3": "1 Cu at 2.35 Å and 2 Ga at 2.40 Å", "Cl": "1 Ga at 2.22 Å and 1 Cu at 2.36 Å (Ga–Cl–Cu 114°)"}, "shortest_distances_of_other_pairs_Å": {"Ga–Ga": 3.78, "Cu–Ga": 3.84, "Cu–Cu": 3.85}, "lowest_mixture_of_other_formulas": [{"formula": "CuGaSe2", "space_group": "I-42d", "share_of_atoms": 0.571, "formation_energy_eV_per_atom": -0.561, "structure_is_from": "the Materials Project"}, {"formula": "GaSeCl", "space_group": "Pnnm", "share_of_atoms": 0.429, "formation_energy_eV_per_atom": -1.037, "structure_is_from": "the Materials Project"}], "energy_above_that_mixture_meV_per_atom": 31}, "structure": {"cell": {"a": 12.69, "b": 3.849, "c": 6.833, "beta": 98.92}, "sites": [["Cu", "2a", 0, 0, 0], ["Ga", "2a", 0.2477, 0, 0.7411], ["Ga", "2a", 0.4921, 0, 0.4877], ["Se", "2a", 0.4384, 0, 0.8122], ["Se", "2a", 0.6879, 0, 0.5351], ["Se", "2a", 0.9277, 0, 0.297], ["Cl", "2a", 0.1881, 0, 0.0303]], "relaxed_in": "r²SCAN+rVV10", "before_relaxation": {"source": "a calculated one, made by putting other elements into a structure from the Materials Project or the Crystallography Open Database and relaxing it with the learned potential PET-OMat", "space_group": "Cm", "cell": {"a": 12.929, "b": 3.933, "c": 6.98, "beta": 98.38}, "sites": [["Cu", "2a", 0, 0, 0], ["Ga", "2a", 0.2537, 0, 0.7385], ["Ga", "2a", 0.5018, 0, 0.4909], ["Se", "2a", 0.4437, 0, 0.8143], ["Se", "2a", 0.696, 0, 0.5354], ["Se", "2a", 0.9371, 0, 0.3039], ["Cl", "2a", 0.1885, 0, 0.0201]]}}, "notes_on_the_results": {"notes": ["Through its 3 Se and 1 Cl, Cu shares corners with 2 Cu (Cu–Se–Cu 108°) and 7 Ga. Through its 3 Se and 1 Cl, Ga1 shares corners with 3 Cu and 5 Ga (Ga–Se–Ga 104 to 107°). Through its 4 Se, Ga2 shares corners with 4 Cu and 5 Ga (Ga–Se–Ga 104 to 107°).", "No moments survive from a start with parallel spins.", "The band gap is indirect, from the zone-boundary point k = (1, 0, 0) to Γ. The least direct gap lies at Γ. Here k is in the reciprocal axes of the conventional cell."], "on_the_method": {"known_error": "On compounds with a large volume per atom in our tests, it missed measured formation enthalpies by 0.06 eV per atom and volumes by 1.7% on average. Its competing phases and elements may have used any of our builds. Put on one zero, their energies agreed within 0.13 meV per atom in nine of ten, but about one magnetic run in fifty ended in another state."}}, "run_times": {"relaxation_and_ground_state": ["The learned potential PET-MAD, first guess at the structure, which DFT may not use (7 atoms): 9 s on 4 vCPUs (Intel Xeon).", "r²SCAN+rVV10 single point, 3 runs (7 atoms): from 21 s (60 k-points, spin-polarised) to 31 s (240 k-points) on 4 vCPUs (Intel Xeon), summing to 77 s.", "r²SCAN+rVV10 relaxation (7 atoms, 120 k-points, 6 steps): 13 s on 16 vCPUs (Intel Xeon).", "r²SCAN+rVV10 single point with band energies (7 atoms, 128 k-points, bands at 214 k-points): 19 s on 16 vCPUs (Intel Xeon).", "r²SCAN+rVV10 single point with band energies (7 atoms, 128 k-points, bands at 16 k-points): 20 s on 4 vCPUs (Intel Xeon).", "Together these used 16 vCPU-minutes."]}}